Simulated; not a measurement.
{"formula": "CaY3Pd4", "space_group": "P4/mmm", "property": "plasma frequency and Fermi velocity", "method": {"name": "r²SCAN", "program": "The DFT code and BoltzTraP2 26.3.1", "known_error": "In our tests on 28 metals, its plasma frequencies missed the measured ones by 13% in the median and were mostly too high, most of all in the magnets Fe and FeSn, at 1.7 and 2.6 times the measured."}, "notes": ["BoltzTraP2 interpolated the bands from 735 irreducible k-points. The sums over the Fermi surface are at 300 K, without spin–orbit coupling. The plasma frequency is Drude's, unscreened. All electrons are taken to have one mean free path λ, which isn't calculated. Correlations that make electrons heavier are left out."], "structure": {"cell": {"a": 4.953, "c": 6.986}, "sites": [["Ca", "1a", 0, 0, 0], ["Y", "1b", 0, 0, 0.5], ["Y", "1c", 0.5, 0.5, 0], ["Y", "1d", 0.5, 0.5, 0.5], ["Pd", "4i", 0, 0.5, 0.2598]], "relaxed_in": "r²SCAN", "starting_structure": "a calculated one from the Alexandria database"}, "values": {"plasma_frequency_eV": 5.74, "rms_fermi_velocity_1e5_m_per_s": 7.18, "resistivity_times_mean_free_path_1e-16_ohm_m2": 11.2, "lowest_plasma_frequency_eV": 5.67, "highest_plasma_frequency_eV": 5.78, "resistivity_times_mean_free_path_along_best_axis_1e-16_ohm_m2": 11.1, "resistivity_times_mean_free_path_along_worst_axis_1e-16_ohm_m2": 11.4}, "ground_state": {"method": "r²SCAN", "program": "dft", "energy_above_hull_meV_per_atom": 22, "magnetic_order": "none"}, "notes_on_the_results": {"notes": ["The plasma frequency is 5.78 eV in the ab plane and 5.67 along c, with a root mean square of 5.74. On their own k-mesh, these sums have 0.52 states per eV and atom at the Fermi level.", "The resistivity times λ is 11.1 × 10⁻¹⁶ Ω m² in the ab plane and 11.4 along c, with a harmonic mean of 11.2."]}, "run_times": {"this_property": ["r²SCAN single point with band energies, 2 runs (8 atoms, 256 k-points): 16 s (bands at 60 k-points) and 18 s (bands at 126 k-points) on 4 vCPUs (AMD EPYC).", "r²SCAN single point with band energies, 5 runs (8 atoms, 256 k-points): from 11 s (bands at 320 k-points) to 17 s (bands at 735 k-points) on 16 vCPUs (AMD EPYC), summing to 67 s.", "BoltzTraP2, band interpolation and Boltzmann transport, 4 runs (8 atoms, 4 bands): from 6 s (308 irreducible k-points) to 12 s (735 irreducible k-points) on 4 vCPUs (AMD EPYC), summing to 32 s.", "Together these used 22 vCPU-minutes."]}}